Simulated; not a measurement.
{"formula": "ScNbCoRu", "space_group": "F-43m", "property": "magnetocrystalline anisotropy and orbital moments", "method": {"name": "r²SCAN with spin–orbit coupling, by second variation with a local stand-in for r²SCAN's exchange–correlation kernel in the spins' response", "program": "dft", "known_error": "We haven't tested its orbital moments against measurements."}, "notes": ["Orbital moments are means over a site's atoms, within atomic spheres, in second variation, and positive where parallel to the atom's spin.", "The finest k-mesh has 729 points, with 47 empty bands and a smearing of 0.1 eV.", "The remaining notes are on the crystal's structure and ground state.", "r²SCAN puts the magnetic metals Cr, Fe and Co too low in energy beside many of their compounds, so one that has been made can seem unstable, most of all where that element is among its competing phases.", "r²SCAN can give a metal moments that are too large, or that the real one lacks, and can choose the wrong order."], "values": {"anisotropy_constant_MJ_per_m3": null, "spin_magnetisation_T": 0.2, "orbital_moments_μB": {"spins along a": {"Sc": -0.005, "Co": 0.047}}}, "structure": {"cell": {"a": 6.287}, "sites": [["Sc", "4a", 0, 0, 0], ["Nb", "4b", 0.5, 0.5, 0.5], ["Co", "4c", 0.25, 0.25, 0.25], ["Ru", "4d", 0.75, 0.75, 0.75]], "relaxed_in": "r²SCAN", "starting_structure": "a calculated one from the Alexandria database"}, "ground_state": {"method": "r²SCAN", "program": "dft", "energy_above_hull_meV_per_atom": 42, "magnetic_order": "ferromagnetic"}, "notes_on_the_results": {"notes": ["Spin–orbit coupling is added to the collinear state by second variation. In r²SCAN the spin moments within atomic spheres are Sc −0.10, Nb −0.10, Co 1.46, Ru 0.13 μB.", "The crystal and its order are cubic, so to second order in the coupling no direction is favoured. The fourth-order constant that is left isn't calculated. In a metal it is usually some hundredths of a MJ/m³, but can be much more where an atom has a large orbital moment."]}, "run_times": {"this_property": ["r²SCAN single point with force-theorem magnetic anisotropy (4 atoms, 9×9×9 k-mesh, spin-polarised): 60 s on 4 vCPUs (Intel Xeon)."]}}